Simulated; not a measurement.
{"formula": "YRuZn2", "space_group": "Pnma", "property": "electric field gradients and quadrupole couplings", "method": {"name": "r²SCAN", "program": "dft", "known_error": "In our tests on 74 crystals, 83 quadrupole couplings of various elements lay typically 10% from the measured ones, and within 25% four times in five, though small ones can be far off."}, "notes": ["The gradients are for atoms at rest. Vzz is the tensor's principal value of largest size. A coupling is the size of eQVzz/h, for the isotope's tabulated quadrupole moment Q (Stone, IAEA, INDC(NDS)-0833, 2021)."], "caution": "Some of these results are doubtful; see the notes after them.", "structure": {"cell": {"a": 7.416, "b": 7.156, "c": 5.437}, "sites": [["Y", "4c", 0.0457, 0.25, 0.1037], ["Ru", "4c", 0.3738, 0.25, 0.846], ["Zn", "8d", 0.1624, 0.0561, 0.5876]], "relaxed_in": "r²SCAN", "starting_structure": "a calculated one from the Alexandria database"}, "values": {"sites": {"Y": {"Vzz_1e21_V_per_m2": -7.01, "asymmetry": 0.36}, "Ru": {"Vzz_1e21_V_per_m2": 10.7, "asymmetry": 0.15, "isotope": "101Ru", "quadrupole_coupling_size_MHz": 119, "highest_NQR_line_MHz": 35.5}, "Zn": {"Vzz_1e21_V_per_m2": 7.22, "asymmetry": 0.57, "Vzz_axis": "at 89° to its shortest bond (to Ru)", "isotope": "67Zn", "quadrupole_coupling_size_MHz": 21.3, "highest_NQR_line_MHz": 6.05}}}, "ground_state": {"method": "r²SCAN", "program": "dft", "energy_above_hull_meV_per_atom": 30, "magnetic_order": "none"}, "notes_on_the_results": {"notes": ["At Y and Ru, a coarser mesh of k-points may change the gradient by up to a quarter, or by 0.04 × 10²¹ V/m² where it is small."]}, "run_times": {"this_property": ["r²SCAN single point with electric field gradients, 2 runs (16 atoms): 13 s (300 k-points) and 26 s (672 k-points) on 16 vCPUs (AMD EPYC)."]}}